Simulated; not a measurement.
{"formula": "Sr2Pd6AlP", "space_group": "R-3m", "property": "plasma frequency and Fermi velocity", "method": {"name": "r²SCAN", "program": "The DFT code and BoltzTraP2 26.3.1", "known_error": "In our tests on 28 metals, its plasma frequencies missed the measured ones by 13% in the median and were mostly too high, most of all in the magnets Fe and FeSn, at 1.7 and 2.6 times the measured."}, "notes": ["BoltzTraP2 interpolated the bands from 2255 irreducible k-points. The sums over the Fermi surface are at 300 K, without spin–orbit coupling. The plasma frequency is Drude's, unscreened. All electrons are taken to have one mean free path λ, which isn't calculated. Correlations that make electrons heavier are left out."], "caution": "Some of these results are doubtful; see the notes after them.", "values": {"plasma_frequency_eV": 0.77, "rms_fermi_velocity_1e5_m_per_s": 3.09, "resistivity_times_mean_free_path_1e-16_ohm_m2": 331, "lowest_plasma_frequency_eV": 0.64, "highest_plasma_frequency_eV": 0.83, "resistivity_times_mean_free_path_along_best_axis_1e-16_ohm_m2": 287, "resistivity_times_mean_free_path_along_worst_axis_1e-16_ohm_m2": 478}, "structure": {"cell": {"a": 6.411, "c": 17.14}, "sites": [["Sr", "6c", 0, 0, 0.2797], ["Pd", "18h", 0.1419, 0.8581, 0.112], ["Al", "3a", 0, 0, 0], ["P", "3b", 0, 0, 0.5]], "relaxed_in": "r²SCAN", "starting_structure": "a calculated one from the Alexandria database"}, "ground_state": {"method": "r²SCAN", "program": "dft", "energy_above_hull_meV_per_atom": 64, "magnetic_order": "none"}, "notes_on_the_results": {"notes": ["The plasma frequency is 0.83 eV in the ab plane and 0.64 along c, with a root mean square of 0.77. On their own k-mesh, these sums have 0.049 states per eV and atom at the Fermi level.", "The resistivity times λ is 287 × 10⁻¹⁶ Ω m² in the ab plane and 478 along c, with a harmonic mean of 331.", "In this method it has few carriers, whose number rests on a slight overlap of the bands, so these figures are only rough.", "The remaining notes are on the crystal's structure and ground state.", "The ground state's bands, in r²SCAN, touch or overlap only slightly, and that functional can close a real gap."]}, "run_times": {"this_property": ["r²SCAN single point with band energies (10 atoms, 6×6×6 k-mesh, bands at 49 k-points): 13 s on 4 vCPUs (AMD EPYC).", "r²SCAN single point with band energies, 9 runs (10 atoms, 6×6×6 k-mesh): from 10 s (bands at 116 k-points) to 25 s (bands at 1,127 k-points) on 16 vCPUs (AMD EPYC), summing to 2.6 min.", "BoltzTraP2, band interpolation and Boltzmann transport, 5 runs (10 atoms, 4 bands): from 4 s (49 irreducible k-points) to 42 s (2,255 irreducible k-points) on 4 vCPUs (AMD EPYC), summing to 64 s.", "Together these used 46 vCPU-minutes."]}}